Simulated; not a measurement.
{"formula": "CeO", "space_group": "Fm-3m", "property": "magnetic ground state among collinear orders", "method": {"name": "r²SCAN", "program": "dft", "known_error": "On compounds of Ce, Yb and the actinides in our tests, it told rightly whether a magnet has a net moment or is an antiferromagnet in 29 of 41, and gave moments to 30 of 43 that have no magnetic order. Its competing phases and elements may have used any of our builds. Put on one zero, their energies agreed within 0.13 meV per atom in nine of ten, but about one magnetic run in fifty ended in another state."}, "notes": ["The moments are spins alone, and a site's is that within a sphere whose radius is about 0.4 of its atom's shortest bond.", "r²SCAN leaves the 4f electron of trivalent Ce at the Fermi level, which can make an insulator a metal. A partly filled 4f shell has several states in r²SCAN, and a calculation can end in one that is up to 0.1 eV per atom above the lowest.", "Without a U, r²SCAN can turn an insulating oxide or halide with moments into a metal.", "r²SCAN can give a metal moments that are too large, or that the real one lacks, and can choose the wrong order.", "The moment on Ce is the spin alone, without the orbital moment, which opposes the spin and is usually larger."], "caution": "Some of these results are doubtful; see the notes after them.", "values": {"magnetic_order": "antiferromagnetic", "kind_of_order_is_decided_in_this_method": false, "net_moment_μB_per_formula_unit": 0.0, "site_moments_μB": {"Ce": [0.73, -0.73]}, "list_of_orders": [{"order": "the ground state's order (spins opposed in half of the Ce–Ce pairs at 3.51 Å and all at 4.97 Å)", "energy_meV_per_magnetic_atom": -32}, {"order": "spins opposed in 2/3 of the Ce–Ce pairs at 3.51 Å and none at 4.97 Å", "energy_meV_per_magnetic_atom": -17.5}, {"order": "spins opposed in half of the Ce–Ce pairs at 3.51 Å and 2/3 at 4.97 Å", "energy_meV_per_magnetic_atom": -16.6}, {"order": "parallel spins (0.1 μB on Ce)", "energy_meV_per_magnetic_atom": 0}]}, "structure": {"cell": {"a": 5.013}, "sites": [["Ce", "4a", 0, 0, 0], ["O", "4b", 0.5, 0.5, 0.5]], "relaxed_in": "r²SCAN", "starting_structure": "a calculated one from the Materials Project"}, "ground_state": {"method": "r²SCAN", "program": "dft", "energy_above_hull_meV_per_atom": 0}, "notes_on_the_results": {"notes": ["By their coarse meshes of k-points, the list's energies can be several meV off.", "The magnetic order is undecided, since the states that were compared may fill their orbitals differently. The values are for the one that ends lowest. Spins are opposed in half of the Ce–Ce pairs at 3.54 Å and in all at 5.01 Å. The spins form alternating (111) layers, 2.9 Å apart. The pairs that O bridges at over 140° are Ce–O–Ce at 5.01 Å (180°), all opposed.", "This is the lowest state found from six collinear starts. The list's distances and energies, per Ce, are from rougher runs with fewer k-points, on the structure relaxed from parallel spins. With the two compared states relaxed and with the full k-points, this state lies 42 meV per Ce below parallel spins. The list leaves out the state without moments, which lies at +0.3.", "In our runs on such 4f spins, the parallel order and the best opposed one mostly lie within a few meV, so a difference this large probably comes from another filling of the 4f orbitals. So the order is in doubt."]}}